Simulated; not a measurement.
{"formula": "NaCu2PaCl8", "space_group": "P-1", "property": "refractive index and optical absorption", "method": {"name": "r²SCAN+rVV10 by independent particles, moved to HSE06's gap, without excitons, local fields, phonons or spin–orbit coupling", "program": "dft", "known_error": "In our tests on 54 crystals with direct gaps over 1.2 eV, it missed the refractive index measured below the gap by 3% on average, while Abbe numbers were about a quarter too high, and absorption near the edge was often only half the measured."}, "notes": ["The onsets share the error of HSE06's gap. In our three tests on gaps that end in an empty f level, HSE06 without spin–orbit coupling lay 0 to 1.1 eV above the measured optical gap.", "Coordinates of k are in the reciprocal axes of the conventional cell.", "The remaining notes are on the crystal's structure and ground state.", "Few compounds of Pa have been made, so a missing competing phase is likelier than usual.", "r²SCAN binds monovalent Cu in halides too weakly against divalent Cu and the metal, by 0.3 to 0.5 eV for each Cu atom in our tests against measurement. So it makes the real CuCl, CuBr and CuI unstable, and halides with less Cu too stable.", "Where empty 5f levels set the gap, that in r²SCAN+rVV10 can be far narrower than a hybrid functional's, and we haven't tested it against measurement.", "With spin–orbit coupling a gap in r²SCAN+rVV10 is usually too narrow, so it needn't be nearer the real one than the gap without."], "caution": "Some of these results are doubtful; see the notes after them.", "values": {"refractive_index_at_long_wavelengths": 1.94, "electronic_permittivity": 3.78, "refractive_index_at_589_nm": 1.5, "refractive_index_at_589_nm_by_polarisation": {"at 45° from c": 0.72, "at 36° from b": 1.88, "at 49° from a": 1.89}, "birefringence_at_long_wavelengths": 0.358, "birefringence_at_589_nm": 1.163, "abbe_number": null, "onset_of_direct_absorption_at_1_per_μm_eV": 1.94, "onset_above_band_gap_eV": 0.01, "onset_of_direct_absorption_at_10_per_μm_eV": 1.97, "direct_absorption_at_589_nm_per_μm": 10, "efficiency_of_an_ideal_solar_cell_0.5_μm_thick_by_direct_absorption_percent": 20.7}, "structure": {"cell": {"a": 6.242, "b": 7.254, "c": 7.991, "alpha": 73.31, "beta": 88.55, "gamma": 62.05}, "sites": [["Na", "1a", 0, 0, 0], ["Cu", "2i", 0.0236, 0.6161, 0.8195], ["Pa", "1b", 0, 0, 0.5], ["Cl", "2i", 0.2126, 0.2512, 0.9625], ["Cl", "2i", 0.2029, 0.2485, 0.4433], ["Cl", "2i", 0.2936, 0.76, 0.3295], ["Cl", "2i", 0.3004, 0.7477, 0.7917]], "relaxed_in": "r²SCAN+rVV10", "starting_structure": "a calculated one from the Alexandria database"}, "ground_state": {"method": "r²SCAN+rVV10", "program": "dft", "energy_above_hull_meV_per_atom": 32, "magnetic_order": "none"}, "notes_on_the_results": {"notes": ["Every transition is moved up by 1.25 eV, which makes the least direct gap 1.94 eV, as in HSE06. That is also its band gap, to within 0.02 eV.", "The transition across r²SCAN+rVV10's least direct gap, at the zone-boundary point k = (0.5, 0.5, 0), is weak: its Kane energy 2|p|²/m is 0.05 eV, as a mean over polarisations. No transition at that point up to 3.0 eV higher has a mean Kane energy of 1 eV. But absorption is strong just above that gap, so the transition across the least direct gap doesn't describe the edge.", "Some polarisation reaches 1 per μm at 1.94 eV, and at 2.65 eV all of them do, a spread of 0.70 eV. The first polarisation lies at 50° from c and the last at 34° from c, 82° apart. In between, the strongest absorption falls back to 0.18 per μm, at 2.16 eV.", "Up to 9 eV, the mean ε₂, smoothed by 0.1 eV, has 5 peaks, of which the lowest in energy and the most prominent are 1.9 at 2.0 eV, 1.7 at 3.3 eV, 2.2 at 5.5 eV and 3.2 at 7.9 eV.", "Light of 589 nm lies above the direct gap, so the index there is the real part of a complex one, which we haven't tested and which can change fast with the wavelength. The mean index doesn't rise from 656 nm to 486, where it is 2.31 and 2.11, so it has no Abbe number.", "The mean indices, the absorption, its onsets and the efficiency are from n and k averaged over the three principal polarisations, whose permittivities are the eigenvalues of the complex tensor. The electronic permittivity is the mean of those eigenvalues in the static limit, and so needn't be the mean index squared. At 589 nm the three polarisations have indices of 0.72, 1.88 and 1.88, and coefficients 4πk/λ of 30, 0.17 and 0.47 per μm. The onsets that are given for single polarisations are for linear ones, which needn't be these. Where the polarisations differ much, a real film or powder can be far from their mean, depending on its grains' size and orientation. Strong transitions at lower photon energies push at least one polarisation's ε₁ near or below zero there. Local fields and those transitions' lifetimes would move and weaken that resonance, so the values at this wavelength are only rough.", "Sunlight (AM1.5G) offers 16.1 mA/cm² above the band gap of 1.93 eV, of which a film 500 nm thick on a mirror, with no reflection at its front, absorbs 13.8. With only the radiative loss of a perfect absorber with that gap, a film's efficiency would be 20.7%. That is as uncertain as the absorption near the edge.", "The shift exceeds the gap that it corrects, so the strength of the absorption near the edge is uncertain. Local fields would lower the index and the absorption most for light polarised perpendicular to its layers. In our tests on four layered semiconductors, that index less the one within the layers was 0.2 to 0.6 too high, so a large birefringence may be half the real one, and a small one many times too small or of the wrong sign. If p, d or f levels of Pa form a band edge, spin–orbit coupling mixes them, which can brighten a weak or forbidden transition, though not one that parity forbids, and can shrink the spread between polarisations. r²SCAN+rVV10 misplaces the f levels of Pa, so the transitions from or to them are unreliable.", "Spin–orbit coupling, which is left out, narrows the least direct gap by 0.19 eV, and may move the onsets by as much."]}, "run_times": {"this_property": ["HSE06 single point with band energies (12 atoms, 60 k-points, bands at 9 k-points): 3.3 min on 32 vCPUs (Intel Xeon).", "r²SCAN+rVV10 single point with independent-particle optics (12 atoms, 120 k-points, 60-point k-mesh for the optics, 126 bands, k·p interpolation between the k-points): 39 s on 16 vCPUs (Intel Xeon).", "r²SCAN+rVV10 single point with independent-particle optics (12 atoms, 120 k-points, 1 k-point for the optics, 31 empty bands): 32 s on 16 vCPUs (Intel Xeon).", "Together these used 2.1 vCPU-hours."]}}